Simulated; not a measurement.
{"formula": "Y2ZrRu3", "space_group": "Cmmm", "property": "Mössbauer parameters", "of": {"nucleus": "99Ru"}, "method": {"name": "r²SCAN", "program": "dft", "known_error": "In our tests its isomer shifts missed 11 measured ones by 0.06 mm/s on average, of a range of 1.9."}, "notes": ["The parameters are for atoms at rest. Velocities are for the γ ray of 89.4 keV. The coupling is eQVzz, for the excited level's tabulated quadrupole moment Q of +231 mb (Stone, IAEA, INDC(NDS)-0833, 2021). A site's number counts its element's sites in the structure's order.", "The isomer shift is against Ru metal, from the density at the nucleus by a straight line that is fitted to the measured shifts of 11 sites. Four of those are complex ions, which we calculated in salts of our own choice. We haven't compared this nucleus's calculated couplings with measured ones."], "structure": {"cell": {"a": 4.72, "b": 14.158, "c": 6.726}, "sites": [["Y", "2a", 0, 0, 0], ["Y", "2d", 0, 0, 0.5], ["Y", "4i", 0, 0.3336, 0], ["Zr", "4j", 0, 0.3323, 0.5], ["Ru", "4l", 0, 0.5, 0.2613], ["Ru", "8n", 0, 0.171, 0.2661]], "relaxed_in": "r²SCAN", "starting_structure": "a calculated one from the Alexandria database"}, "values": {"sites": {"Ru1": {"isomer_shift_mm_per_s": -0.15, "quadrupole_coupling_mm_per_s": -0.06, "Vzz_1e21_V_per_m2": -0.8, "asymmetry": 0.7, "Vzz_axis": "along b"}, "Ru2": {"isomer_shift_mm_per_s": -0.14, "quadrupole_coupling_mm_per_s": -0.06, "Vzz_1e21_V_per_m2": -0.79, "asymmetry": 0.01, "Vzz_axis": "along a"}}, "mean_isomer_shift_mm_per_s": -0.14}, "ground_state": {"method": "r²SCAN", "program": "dft", "energy_above_hull_meV_per_atom": 19, "magnetic_order": "none"}, "notes_on_the_results": {"notes": ["At Ru1, a coarser mesh of k-points changes the quadrupole coupling by 0.01 mm/s.", "At Ru2, a coarser mesh of k-points changes the quadrupole coupling by 0.01 mm/s.", "By Löwdin's projections, Ru1's d orbitals hold 7.54 electrons, and dxy + dx²−y² − (dxz + dyz)/2 − dz² is +0.05, with z along the axis of Vzz; Ru2's d orbitals hold 7.51 electrons, and dxy + dx²−y² − (dxz + dyz)/2 − dz² is +0.02, with z along the axis of Vzz. These counts move charge from anions to cations, so they compare only between sites with like neighbours, and to about 0.03 electron. A positive imbalance makes Vzz more positive, but uneven p orbitals, which aren't counted, often outweigh it."]}, "run_times": {"this_property": ["r²SCAN single point with electric field gradients (12 atoms, 900 k-points): 23 s on 16 vCPUs (Intel Xeon).", "r²SCAN single point with electric field gradients (12 atoms, 384 k-points): 52 s on 4 vCPUs (Intel Xeon).", "r²SCAN single point (12 atoms, 384 k-points): 86 s on 4 vCPUs (Intel Xeon).", "Together these used 15 vCPU-minutes."]}}